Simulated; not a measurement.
{"formula": "GeS", "space_group": "Pnma", "property": "point defect", "of": {"defect": "Al on Ge's site"}, "method": {"name": "DD-RSH-CAM supercell at one k-point, with the atoms held where r²SCAN+rVV10 left them after a search in PBEsol, and corrected for its size", "program": "VASP 6.6.1, with our DFT code for the band gap and the permittivities, and pydefect 0.10.1 for the correction", "known_error": "Seventeen donors' levels were 0.19 eV from measured ones on average, but the six deeper than 0.1 eV were 0.4 off and the worst 1.7."}, "notes": ["Charges from +1 to −1 were calculated, in a supercell of 48 atoms whose images lie 9.6 Å apart. There, at one mean-value k-point, away from Γ, VASP relaxed seven defect structures with PBEsol, and then, with r²SCAN+rVV10, the best at each charge that the defect held. A relaxation stops, often at its first step in the second functional, once it is predicted to gain under 4 meV more in the first or 8 meV in the second, and that gain is counted. One that runs out of steps may have up to 50 meV left. The size correction (after Kumagai and Oba) uses a static permittivity of 16 to 20 by axis.", "Only the nearest neighbours are listed, so longer bonds may be left out.", "The remaining notes are on the crystal's structure and ground state.", "The gap in r²SCAN+rVV10 is typically 20 to 30% too narrow, by our tests."], "values": {"host_band_gap_eV": 1.65, "stable_charges": [1, -1], "further_charges_may_be_stable": true, "transition_levels": [{"charges": "+1/-1", "above_valence_band_eV": 0.97, "below_conduction_band_eV": 0.68}]}, "structure": {"cell": {"a": 10.573, "b": 3.605, "c": 4.424}, "sites": [["Ge", "4c", 0.1244, 0.25, 0.1302], ["S", "4c", 0.3476, 0.25, 0.9902]], "relaxed_in": "r²SCAN+rVV10", "starting_structure": "a measured one from the Crystallography Open Database"}, "ground_state": {"method": "r²SCAN+rVV10", "program": "our DFT code", "energy_above_hull_meV_per_atom": 20, "magnetic_order": "none"}, "notes_on_the_results": {"notes": ["VASP then ran DD-RSH-CAM on three of the defect's structures and on the perfect cell, with the atoms held. Those are the states that were stable in r²SCAN or might become so, and the hybrid hasn't tested any other charge. The valence-band top is the perfect cell's highest level, moved by r²SCAN's step from its k-point to the true top, and the gap of 1.6 eV is DD-RSH-CAM's by our DFT code. DD-RSH-CAM's share of exact exchange falls from 100% at short range to 9% at long range, which is the inverse of the crystal's electronic permittivity, and is half way between at 0.4 Å.", "As the Fermi level rises through the gap, the defect's charge goes from +1 to −1. (+1/−1) lies 0.97 eV above the valence-band top and 0.68 eV below the conduction-band bottom. It takes more than one electron at once, but there the charge 0 lies 0.00 eV higher, so near that a negative U isn't shown.", "Counting from the valence-band top, the study from r²SCAN+rVV10's energies, in HSE06's gap of 1.7 eV, has (+1/0) at 0.79 eV; (0/−1) at 0.96 eV. That puts (+1/0) 0.90 eV and (0/−1) 0.73 eV below HSE06's conduction-band bottom.", "At a charge of −1, it has 3 S at 2.37 to 2.41 Å and 2 Ge at 2.83 to 2.87 Å, where Ge had 3 S at 2.43 Å, and lies 0.3 Å off the site. At a charge of +1, it has 4 S at 2.30 to 2.53 Å, where Ge had 3 S at 2.43 Å, and lies 0.8 Å off the site, and one S atom has moved 0.8 Å towards the defect's site."]}, "run_times": {"this_property": ["Our DFT code, r²SCAN DFPT permittivity and Born charges with their ground state (8 atoms, 120 k-points, 576-point k-mesh for the density and further k-points of its own for the field's response): 35 s on 16 vCPUs (AMD EPYC).", "Our DFT code, RPA@r²SCAN dielectric matrix at one q-point with its ground state (8 atoms, 4 k-points, 703 empty bands, 150 eV screening cutoff): 10 s on 16 vCPUs (AMD EPYC).", "Our DFT code, DD-RSH-CAM single point (8 atoms, 96 k-points): 46 s on 16 vCPUs (AMD EPYC).", "Our DFT code, DD-RSH-CAM's screened stand-in single point with band energies (8 atoms, 96 k-points, bands at 3 k-points): 66 s on 16 vCPUs (AMD EPYC).", "Our DFT code, r²SCAN single point, 2 runs (8 atoms): 4 s (60 k-points) and 7 s (240 k-points) on 4 vCPUs (AMD EPYC).", "Our DFT code, r²SCAN single point with band energies, 3 runs (8 atoms): from 4 s (60 k-points, bands at 14 k-points) to 10 s (60 k-points, bands at 100 k-points) on 4 vCPUs (AMD EPYC), summing to 21 s.", "Our DFT code, HSE06 single point with band energies (8 atoms, 96 k-points, bands at 3 k-points): 56 s on 16 vCPUs (AMD EPYC).", "Our DFT code, r²SCAN DFPT Γ-point phonons, permittivity and Born charges with their ground state (8 atoms, 120 k-points, 576-point k-mesh for the density and further k-points of its own for the field's response): 55 s on 16 vCPUs (AMD EPYC).", "pydefect, finite-size charge corrections, 8 runs: 2 to 3 s each on 4 vCPUs, summing to 20 s.", "Its runs, timed or not, include those on the perfect crystal, and the semilocal search for the defect's structures."]}}